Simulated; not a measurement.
{"film": "amorphous In–Ga–Sn–Zn oxide (In:Ga:Sn:Zn = 2:1:1:2)", "defect": "a proton", "series": "Protons in whole cells of amorphous oxides, from film to film", "method": "Plane-wave PAW DFT in our DFT code, at the one k-point (¼, ¼, ¼) and at the film's own fixed lattice. r²SCAN found the structures, with the middle of a smooth cutoff at 330 eV in the searches and then at 540 eV. HSE06, DD-PBE0 and HISS are single points at those structures, at 510 eV. DD-PBE0 has 1/ε∞ = 0.259 of exact exchange, by the film's calculated ε∞, and HISS is a double range-separated hybrid. An even number of electrons was relaxed without spin, and then tested for a lower magnetic state in r²SCAN, but not in the hybrids. \"HSE06, relaxed\" has each structure converged again in HSE06. The search alone was at the k-point (½, ½, ½). A site is named by the metals about its O in the perfect film. The proton was relaxed from three starts on every O, and from more on the lower ones, with no anneal of the film. The hydride was relaxed in holes throughout the cell, and again about the lowest. A minimum or a hop wasn't kept if its atoms that move over 0.5 Å are 20 or more, and form a chain across the cell, and so join their own images. A glass can relax for good when it's disturbed. So at low or limiting minima the defect was undone and the film relaxed, and any gain of over 0.05 eV was added back there, and at each minimum that is nearer to that film than to the first. That test can miss a gain, so a low site may still owe some of its depth to one. It can also find a gain that a form hadn't taken, which puts that form too high. At −1, H was also searched throughout the cell as a hydroxyl beside two electrons that metals trap, mostly by drawing two metals together as the O between them made way, or by making room for a lone pair on any Sn, Sb or Ge. That search was at (¼, ¼, ¼), and passed over any form whose undoing left the glass itself lower. Each such form has its own correction for images. It had no hops, so how fast it arises is unknown. Hops between those minima were then tried in rounds, the likeliest to carry the flow first, by nudged elastic bands or from guessed saddles, and each saddle was converged and relaxed down both sides. It gets the lesser of their gains, and lies no lower than either. A converged elastic band also joins its own ends, at its top, and a low one that failed to was run longer, with twice the images. A band can step over a narrow saddle or a gain, or pass through a minimum or a hop that spans the cell, and so may join its ends too low. The search paired only minima whose O lie within 3.5 Å in the perfect film, and tried at most two hops between two O. But the film can shift two O together, so a last stage also allowed pairs whose O lie further apart, and any hop that was guessed to be low. It tried those that were likely to lower the way across, in up to six rounds. The long-range barrier is the top of the lowest way that was found from a site to its own periodic image, over the cell's lowest site, without the zero-point energy. The diffusivity D is that of one defect in equilibrium on the whole periodic network, as the mean of three axes. The search aims at the lowest way in any direction, so D is often that of one channel, which repeats from cell to cell. Rates are from harmonic transition-state theory with quantum modes and no thermal expansion, times Skodje and Truhlar's tunnelling factor for a parabolic barrier. A prefactor is one saddle's rate divided by exp(−barrier/kT), so it includes the zero-point energy, which the barrier leaves out. Every method's rate has r²SCAN's prefactor, in which any other mode within 15 cm⁻¹ of zero counts as 15. The modes are the whole cell's, at the search's settings. A site's share of the time includes its vibrations' free energy, and a rate from the lowest site counts only for that site's share. Only the sites and saddles that matter most were converged at 540 eV, and have their own hybrids and modes. The rest keep the search's energies, moved as those moved on average, though a hybrid can reorder them by a few tenths of an eV. A step's free energy is never taken as lower than that of either end. Where unconverged minima more than halved D in that way, the weightiest were converged too. A missed hop would make D too low, and a missed deeper site too high. A real film also has rarer and deeper sites than one cell, and other defects that trap, so fewer defects should move more slowly there. A formation energy has the Fermi level at the same method's conduction edge, with the atoms at rest, counts O from ½O₂ and H from ½H₂, and has Kumagai and Oba's correction for a charge's images, as the mean over the cell's converged structures at that charge. The level is the Fermi level at which the lowest forms that were found at the two charges tie, wherever they lie in the cell. It's counted from that edge, so one in the gap is negative. D at the edge is for the Fermi level at the conduction edge, if the proton freely becomes the cell's lowest hydride or, where that was searched, its lowest hydroxyl beside two trapped electrons, which are assumed not to move. It counts H's own three modes in each. A hydride can in fact hop, which may raise it by several decades where the (+1/−1) level is in the gap, while a lower form at −1 would lower it. A metal counts as bonded to O and to H within 2.65 and 2.45 Å for In, 2.35 and 2.2 Å for Ga, 2.6 and 2.35 Å for Sn and 2.5 and 2.25 Å for Zn. A bond to O is broken or made if it passes that by 0.15 Å on both sides.", "film's_making": "The film is modelled by 6 cubic and periodic cells of 145 atoms, with no surface and no hydrogen of their own. They're fully oxidised (In at +3, Ga at +3, Sn at +4, Zn at +2), so no cation dopes them, and they have no carriers. A learned potential cooled each from a melt, at 30 K/ps from 1,900 to 700 K, at no pressure. Its cations began mixed at random, and cells so small can't show whether they would separate. 1 more of this film's cells was dropped for beginning to crystallise. r²SCAN relaxed the cells to zero pressure, though a cube keeps a shear stress, mostly of 1 to 2 GPa, and aged them: it put a vacancy (neutral, and +2) or a proton at each O, or a hydride beside each metal atom, relaxed, undid that and relaxed again, and kept forms that were over 0.04 eV lower with no O–O or metal–metal bond. A wider search can still find lower ones. A sputtered or ALD film isn't made so, and its structure may differ.", "known_errors": "The following tests are of the same methods in amorphous In–Ga–Zn oxides, and not in this film. In six cells of different compositions, r²SCAN's search went on with more starts at every O and about 70% more hops, but within its limits on which minima it pairs. That moved the barrier by at most 0.04 eV (3%), and D at 300 °C by at most 0.4 of a decade. An anneal by a learned potential, of 32 ps at up to 900 K, then led to a deeper site in two, by 0.12 and 0.18 eV (9 and 15% of the barrier, and about a decade in D), or in all six, by up to 0.5, if changes that span the cell count. In 14 cells the lowest site and the two weightiest saddles were converged again in a cell eight times as large, in r²SCAN at the lower cutoff and with no new search. The heights of 27 saddles moved by 0.12 eV (root mean square; 9% of the mean barrier), and by up to 0.3, while 1 didn't converge. None of those cells was of lowered density. Some of a site's depth in a hybrid may be a gain of the film's that r²SCAN lacks. The remaining tests were of single hops in such films. At the full cutoff and with opposite finite differences, 12 hops' r²SCAN prefactors moved by 0.08 of a decade (root mean square; 20%), but the harmonic approximation itself wasn't tested. At the same structures, 31 r²SCAN barriers differed in VASP by 0.05 eV (root mean square; 6%). Against the RPA at the same structures, 36 barriers of defects with H were on average 12% lower in r²SCAN, and 7 to 8% in HSE06 and DD-PBE0, while HISS's scattered by 12%. For 24 of bare vacancies, the root mean square difference was 5% in HSE06 and DD-PBE0, 10% in r²SCAN and 14% in HISS.", "lab_check": "Nothing that this method gives for defects in this film has been checked against measurements. Against six measured amorphous oxides with Sn or Mg, HSE06's gaps were on average 31% too narrow, and HISS's and DD-PBE0's 12 and 15% off (root mean squares). What follows is of the same method in oxides of In, Ga and Zn alone. For H⁺ in crystalline In₂O₃, HSE06's diffusivity at 450 °C was 6 times the measured one, within our bar of 30 times, but its activation energy was 44% (0.21 eV) too high, which misses our bar of 25%. In amorphous InGaZnO₄, HSE06's diffusivity (a geometric mean of eight cells) was off from four measured ones by a factor of 12 (from the logarithms' root mean square), within the bar of 30, being about 12 times too low at 100 °C and 19 times too high at 400. Its activation energy was 54% (0.44 eV) over the slope through those four, which misses the bar of 25%, and the other methods' were 46 to 68% over. The search was widened after the first comparison, in which HSE06 had a factor of 14 and 61%. The four are from one study, by way of a later paper's figure, of films rich in H whose ratio we took to be 1:1:1, and don't lie on one line: deuterium's slope up to 200 °C is 0.89 eV, and H's from 300 °C is 1.29. In crystalline ZnO, where we set no bar as measured slopes disagree, HSE06's diffusivity at 300 °C was about 85 times two measured ones, which traps may lower. Models of films' anneals and transistors' drift that were built on like calculations have missed their tests against measurements.", "cell": {"name": "cell 6", "atoms": "In20 Ga10 Sn10 Zn20 O85", "side_Å": 12.21, "film's_density_g/cm³": 6.36, "defects_per_cm³": "5e+20"}, "search": "387 relaxations and 371 tried hops (11 of them in the last stage) gave 326 minima and 305 saddles that were kept. Of those, 1 sites and 16 tops were converged at 540 eV and kept, which in r²SCAN at 300 °C have 100% of the defect's time and 21% of the resistance. The main ones are given.", "lowest_sites": [{"site": "O 137 (In2Sn)", "hydrogen": [{"nearest_O_Å": 1.031, "next_O_Å": 1.45, "between_those_O_Å": 2.47, "nearest_O's_metals": "Sn at 2.12 Å (6 O), In at 2.28 Å (6 O), In at 2.37 Å (6 O)", "Bader_charge_e": 0.63}], "film's_change": {"furthest_move": "O by 0.15 Å"}, "share_of_the_defect's_time_in_r²SCAN": {"100 °C": "100%", "400 °C": "100%"}}], "lowest_way_across_in_r²SCAN": {"steps": 14, "sites": "O 102 (SnZn3), O 125 (Zn4), O 134 (In2Ga), O 78 (InGaSnZn), O 139 (InSnZn), O 83 (InSn3), O 102 (SnZn3)"}, "limiting_steps": [{"step": "the proton moves to another O", "top": "a saddle", "sites": ["In2Ga", "In2Ga"], "H_moves_Å": 1.61, "film's_change": {"furthest_move": "O by 0.83 Å", "move_over_0.5_Å": "4 O, 1 Sn and 1 Ga", "bonds_broken": "2 In–O and 1 Sn–O", "bonds_made": "1 In–O, 1 Ga–O, 1 Sn–O and 1 Zn–O"}, "hydrogen": [{"nearest_O_Å": 1.139, "next_O_Å": 1.35, "between_those_O_Å": 2.45, "nearest_O's_metals": "Ga at 1.98 Å (5 O), In at 2.22 Å (5 O), In at 2.39 Å (6 O)", "Bader_charge_e": 0.61}], "atoms_within_3.5_Å_of_the_moving_H_xyz": "H 0.00 0.00 0.00; O 0.40 -0.85 0.64; O 0.02 1.07 -0.83; In 1.98 -0.39 -1.09; Ga -1.76 0.65 -1.56; In 1.26 0.57 2.11; O -0.94 -0.78 -2.37; O -2.85 0.64 -0.05; Ga 0.48 -2.80 0.98; O 2.93 -0.04 0.89; O 0.98 2.55 1.41; In 0.25 3.24 -0.42; Zn -2.90 -0.96 1.24; Zn -1.49 -2.51 -1.58; O 0.37 -3.26 -0.96", "imaginary_wavenumber_cm⁻¹": 834, "over_the_lowest_site_eV": {"r²SCAN": 1.63, "HSE06": 1.93, "DD-PBE0": 1.96, "HISS": 2.38, "HSE06, relaxed": 1.94}, "prefactor_from_r²SCAN's_lowest_site_THz": {"100 °C": 230000.0, "200 °C": 73000.0, "300 °C": 38000.0, "400 °C": 26000.0}, "share_of_the_network's_resistance_in_r²SCAN": {"100 °C": "1%", "400 °C": "5%"}}, {"step": "the proton moves to another O", "top": "a saddle", "sites": ["SnZn3", "InSn3"], "H_moves_Å": 1.53, "film's_change": {"furthest_move": "Zn by 0.89 Å", "move_over_0.5_Å": "1 Zn", "bonds_broken": "2 Zn–O"}, "hydrogen": [{"nearest_O_Å": 1.225, "next_O_Å": 1.25, "between_those_O_Å": 2.47, "nearest_O's_metals": "Sn at 2.14 Å (5 O), In at 2.27 Å (6 O), Sn at 2.35 Å (6 O)", "Bader_charge_e": 0.6}], "atoms_within_3.5_Å_of_the_moving_H_xyz": "H 0.00 0.00 0.00; O 0.80 0.23 -0.90; O -0.94 -0.04 0.83; Sn -1.48 1.82 0.27; O 0.64 2.20 0.97; O 1.99 -0.61 1.50; In 0.39 -1.82 -1.79; O 0.63 -2.61 0.11; Zn -2.31 -1.47 0.67; Sn 2.80 -0.26 -0.32; Ga 1.39 0.98 2.26; O -1.81 -1.89 -1.13; Zn 0.72 -2.06 1.94; Sn 1.31 2.51 -1.22; O -2.74 1.19 -1.15; O -0.69 2.98 -1.18", "imaginary_wavenumber_cm⁻¹": 1034, "over_the_lowest_site_eV": {"r²SCAN": 1.57, "HSE06": 1.66, "DD-PBE0": 1.67, "HISS": 1.84, "HSE06, relaxed": 1.66}, "prefactor_from_r²SCAN's_lowest_site_THz": {"100 °C": 4100.0, "200 °C": 1600.0, "300 °C": 990.0, "400 °C": 720.0}, "share_of_the_network's_resistance_in_r²SCAN": {"100 °C": "3%", "400 °C": "4%"}, "sets_the_barrier_in": ["HSE06", "HSE06, relaxed"]}, {"step": "the proton moves to another O", "top": "a saddle", "sites": ["Zn4", "In2Ga"], "H_moves_Å": 1.12, "film's_change": {"furthest_move": "Zn by 0.45 Å", "bonds_broken": "1 Zn–O", "bonds_made": "1 In–O and 1 Zn–O"}, "hydrogen": [{"nearest_O_Å": 1.167, "next_O_Å": 1.32, "between_those_O_Å": 2.47, "nearest_O's_metals": "Ga at 1.92 Å (5 O), In at 2.25 Å (5 O), In at 2.39 Å (6 O)", "Bader_charge_e": 0.6}], "atoms_within_3.5_Å_of_the_moving_H_xyz": "H 0.00 0.00 0.00; O 1.10 0.28 0.25; O -1.15 -0.61 -0.24; Ga 1.32 -1.58 0.65; Zn -2.11 0.58 0.92; Zn -0.61 -1.11 -2.05; O 1.18 -2.01 -1.31; O -0.07 0.67 -2.70; Ga -0.77 2.14 -1.83; O -2.05 2.09 -0.46; O 0.07 -2.95 0.88; In 1.83 1.97 1.54; O 0.99 2.65 -1.33; Zn -1.92 -2.43 0.52; In 2.55 1.06 -1.49; O 1.20 -1.19 2.72; O -1.68 -1.61 2.36", "imaginary_wavenumber_cm⁻¹": 862, "over_the_lowest_site_eV": {"r²SCAN": 1.46, "HSE06": 1.73, "DD-PBE0": 1.76, "HISS": 2.09, "HSE06, relaxed": 1.76}, "prefactor_from_r²SCAN's_lowest_site_THz": {"100 °C": 5700.0, "200 °C": 2500.0, "300 °C": 1500.0, "400 °C": 1100.0}, "share_of_the_network's_resistance_in_r²SCAN": {"100 °C": "1%", "400 °C": "4%"}}, {"step": "the proton moves to another O, with its O–H bond whole at the top", "top": "a saddle", "sites": ["In2Ga", "InGaSn"], "H_moves_Å": 1.42, "film's_change": {"furthest_move": "O by 1.53 Å", "move_over_0.5_Å": "2 O and 1 In", "bonds_broken": "1 In–O and 1 Ga–O", "bonds_made": "3 In–O and 1 Zn–O"}, "hydrogen": [{"nearest_O_Å": 0.972, "next_O_Å": 2.13, "between_those_O_Å": 2.8, "nearest_O's_metals": "Ga at 1.87 Å (4 O), In at 2.13 Å (6 O)", "Bader_charge_e": 0.6}], "atoms_within_3.5_Å_of_the_moving_H_xyz": "H 0.00 0.00 0.00; O -0.65 0.08 0.72; O 1.95 -0.82 0.22; Ga -2.32 -0.67 0.35; O -0.39 0.12 -2.50; In 0.75 -2.41 0.63; In -0.49 2.04 1.55; O -1.52 -2.19 -0.37; O 1.56 2.14 0.98; Sn 2.88 0.87 0.04; Sn -0.80 -1.90 -2.30; O 0.93 -2.53 -1.56; O -2.97 0.53 -0.91; O 0.17 0.97 3.29; O -1.31 3.24 -0.10", "imaginary_wavenumber_cm⁻¹": 227, "over_the_lowest_site_eV": {"r²SCAN": 1.68, "HSE06": 1.66, "DD-PBE0": 1.66, "HISS": 1.65, "HSE06, relaxed": 1.66}, "prefactor_from_r²SCAN's_lowest_site_THz": {"100 °C": 25.0, "200 °C": 31.0, "300 °C": 37.0, "400 °C": 42.0}, "share_of_the_network's_resistance_in_r²SCAN": {"100 °C": "0%", "400 °C": "1%"}, "sets_the_barrier_in": ["DD-PBE0"]}, {"step": "the proton turns on its O", "top": "a saddle", "sites": ["SnZn3"], "H_moves_Å": 2.0, "film's_change": {"furthest_move": "Zn by 0.93 Å", "move_over_0.5_Å": "1 Zn", "bonds_broken": "1 Zn–O", "bonds_made": "1 Zn–O"}, "hydrogen": [{"nearest_O_Å": 0.976, "next_O_Å": 1.9, "between_those_O_Å": 2.67, "nearest_O's_metals": "Sn at 2.05 Å (5 O), Zn at 2.07 Å (4 O)", "Bader_charge_e": 0.57}], "atoms_within_3.5_Å_of_the_moving_H_xyz": "H 0.00 0.00 0.00; O -0.13 0.36 0.90; O -0.81 -1.43 -0.97; Zn -0.44 -1.68 1.09; Sn -0.42 2.27 0.23; O 1.97 0.82 -1.22; O 1.39 -2.18 0.26; O -1.72 1.58 -1.15; In 1.41 -1.33 -1.77; Zn -1.93 -0.22 -1.98; O 1.58 2.58 0.93; O 2.96 -0.20 1.33; Ga 2.34 1.32 2.17", "imaginary_wavenumber_cm⁻¹": 415, "over_the_lowest_site_eV": {"r²SCAN": 1.55, "HSE06": 1.84, "DD-PBE0": 1.86, "HISS": 2.25, "HSE06, relaxed": 1.86}, "prefactor_from_r²SCAN's_lowest_site_THz": {"100 °C": 4100.0, "200 °C": 2900.0, "300 °C": 2600.0, "400 °C": 2400.0}, "share_of_the_network's_resistance_in_r²SCAN": {"100 °C": "1%", "400 °C": "1%"}, "sets_the_barrier_in": ["r²SCAN"]}, {"step": "the proton turns on its O", "top": "a saddle", "sites": ["InGaSn"], "H_moves_Å": 2.38, "film's_change": {"furthest_move": "O by 1.17 Å", "move_over_0.5_Å": "1 O", "bonds_broken": "1 In–O", "bonds_made": "1 In–O"}, "hydrogen": [{"nearest_O_Å": 0.971, "next_O_Å": 2.18, "between_those_O_Å": 2.57, "nearest_O's_metals": "Sn at 2.03 Å (5 O), In at 2.15 Å (6 O)", "Bader_charge_e": 0.56}], "atoms_within_3.5_Å_of_the_moving_H_xyz": "H 0.00 0.00 0.00; O 0.68 -0.30 0.62; O -1.76 0.09 1.27; In -0.60 -1.99 0.99; Sn 1.92 1.28 0.32; O -0.24 -2.04 -1.17; O 1.78 0.60 -1.59; O -1.55 0.41 -2.27; O 0.51 2.45 1.30; In 1.56 -1.50 -2.20; In -1.60 2.13 1.78; Sn -2.00 -1.59 -1.96; O -2.75 -1.95 -0.06; In 0.39 1.16 -3.16", "imaginary_wavenumber_cm⁻¹": 271, "over_the_lowest_site_eV": {"r²SCAN": 1.6, "HSE06": 1.63, "DD-PBE0": 1.63, "HISS": 1.66, "HSE06, relaxed": 1.62}, "prefactor_from_r²SCAN's_lowest_site_THz": {"100 °C": 13.0, "200 °C": 17.0, "300 °C": 20.0, "400 °C": 23.0}, "share_of_the_network's_resistance_in_r²SCAN": {"100 °C": "0%", "400 °C": "0%"}, "sets_the_barrier_in": ["HISS"]}], "long-range_barrier_eV": {"r²SCAN": 1.55, "HSE06": 1.66, "DD-PBE0": 1.66, "HISS": 1.66, "HSE06, relaxed": 1.66}, "its_range_across_methods": {"eV": 0.1, "percent_of_their_mean": 6}, "that_barrier_plus_the_lowest_site's_formation_energy_eV": {"r²SCAN": -0.11, "HSE06": 0.13, "DD-PBE0": 0.47, "HISS": 0.47, "HSE06, relaxed": 0.18}, "level_(+1/−1)_between_the_lowest_forms,_with_H⁻_alone_at_−1,_from_the_conduction_edge_eV": {"r²SCAN": 1.33, "HSE06": 1.2, "DD-PBE0": 0.86, "HISS": 0.79, "HSE06, relaxed": 1.15}, "that_level_with_the_lower_of_H⁻_and_a_hydroxyl_beside_two_trapped_electrons_eV": {"r²SCAN": 1.08, "HSE06": 0.92, "DD-PBE0": 0.59, "HISS": 0.62, "HSE06, relaxed": 0.87}, "methods_agree_on_that_one's_sign": true, "note_on_it": "In r²SCAN it rests on a shallow trap, whose electrons the band may take in a larger cell.", "diffusivity": {"100 °C": {"log10_of_D_in_cm²/s": {"r²SCAN": -20.7, "HSE06": -22.2, "DD-PBE0": -22.4, "HISS": -23.2, "HSE06, relaxed": -22.3}, "range_in_decades": 2.5, "log10_of_D_at_the_edge": "the same", "proton's_over_deuteron's_in_r²SCAN": 1.1}, "200 °C": {"log10_of_D_in_cm²/s": {"r²SCAN": -16.5, "HSE06": -17.5, "DD-PBE0": -17.6, "HISS": -18.4, "HSE06, relaxed": -17.5}, "range_in_decades": 1.9, "log10_of_D_at_the_edge": "the same", "proton's_over_deuteron's_in_r²SCAN": 1.1}, "300 °C": {"log10_of_D_in_cm²/s": {"r²SCAN": -13.7, "HSE06": -14.4, "DD-PBE0": -14.5, "HISS": -15.2, "HSE06, relaxed": -14.5}, "range_in_decades": 1.5, "log10_of_D_at_the_edge": "the same", "proton's_over_deuteron's_in_r²SCAN": 1.1}, "400 °C": {"log10_of_D_in_cm²/s": {"r²SCAN": -11.7, "HSE06": -12.3, "DD-PBE0": -12.4, "HISS": -13.0, "HSE06, relaxed": -12.3}, "range_in_decades": 1.3, "log10_of_D_at_the_edge": "the same", "proton's_over_deuteron's_in_r²SCAN": 1.1}}, "Arrhenius_fit_of_D": {"activation_energy_eV": {"r²SCAN": 1.49, "HSE06": 1.65, "DD-PBE0": 1.67, "HISS": 1.69, "HSE06, relaxed": 1.66}, "log10_of_D0_in_cm²/s": {"r²SCAN": -0.6, "HSE06": 0.1, "DD-PBE0": 0.1, "HISS": -0.4, "HSE06, relaxed": 0.1}}, "notes": ["The defect was undone at 57 minima of charge +1, and gains of up to 0.32 eV were added back at 6 of all 326."], "run_times": ["rough r²SCAN relaxations of a search, in our DFT code, 63 runs (145 atoms): 34 to 539 s each on 4 vCPUs (AMD EPYC, Intel Xeon).", "rough r²SCAN searches for saddles, from guesses or nudged elastic bands, with their descents, in our DFT code, 368 runs (146 atoms): 78 to 4,948 s each on 4 vCPUs (AMD EPYC, Intel Xeon).", "r²SCAN relaxation and single point, in our DFT code (146 atoms): 448 s on 8 vCPUs (Intel Xeon).", "single points in HSE06, DD-PBE0, HISS, with the search for lower states, in our DFT code, 17 runs (146 atoms): 36 to 81 s each on one H100.", "HSE06 relaxation and single point, in our DFT code (146 atoms): 23 s on one H100.", "the whole cell's rough r²SCAN force constants, by finite differences, in our DFT code, 17 runs (146 atoms): 104 to 175 s each on one H100.", "r²SCAN saddle search and single point, in our DFT code, 16 runs (146 atoms): 230 to 704 s each on 8 vCPUs (AMD EPYC, Intel Xeon).", "HSE06 saddle search and single point, in our DFT code, 16 runs (146 atoms): 27 to 50 s each on one H100.", "the molecule H₂ in each method, in our DFT code (2 atoms): 61 s on one H200."]}